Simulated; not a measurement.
{"formula": "Y2ScZn", "space_group": "Imm2", "property": "orbital make-up of the electronic states", "method": {"name": "r²SCAN, with Löwdin's projections of the states", "program": "our DFT code", "known_error": "In our tests on 61 crystals, our DFT code and VASP agreed within 0.05 eV on a centre and 1 point on a share nine times in ten, but another choice of orbitals often changes a share by 10 to 60% of itself, and typically moves a centre by 0.1 eV, or by 0.3 for an early metal's d and 0.7 for a metal's p."}, "notes": ["Our DFT code projects the states on free atoms' orbitals, made orthogonal by Löwdin's method, and our own script averages over energy, so counts and shares are approximate.", "A shell's centre is the mean energy of the middle 80% of its filled states, over all its element's atoms, and its marks are the means around their 10% and 90% points. Its count includes its share of the bonds, so a formally empty shell has one too.", "In our tests against measurement (in arXiv:1505.05245 and arXiv:2007.11150), r²SCAN put the d states of Zn and Cd 1.6 to 3.2 eV too high.", "Energies are from the Fermi level, and states are counted down to −17 eV. A shell may have gaps between its marks, so its centre is a mean and needn't be a level. Weight in a distant band can pull a mark far out, and the centre too.", "Densities of states are of both spins, and are converged to about 5%, except beside narrow peaks and in dips. Those at the Fermi level are averaged over about 0.1 eV, so beside a steep edge they take in its tail.", "The rest of the states lies in shells that aren't named, such as most elements' outer s, or in no orbital, as between the atoms. Most metals' empty p shells aren't projected on, so their neighbours' counts and shares take in part of that weight.", "The d shells of Y and Sc are wide enough to take in part of the neighbours' states, so their weight in the filled states and at the Fermi level can be too high."], "structure": {"cell": {"a": 3.604, "b": 5.133, "c": 11.134}, "sites": [["Y", "2a", 0, 0, 0], ["Y", "2b", 0, 0.5, 0.2137], ["Sc", "2a", 0, 0, 0.4209], ["Zn", "2b", 0, 0.5, 0.7269]], "relaxed_in": "r²SCAN", "starting_structure": "a calculated one from the Alexandria database"}, "values": {"filled_shells": {"Y 4d": {"electrons_per_atom": 2.3, "centre_eV": -1.09, "lower_mark_eV": -3.2, "upper_mark_eV": -0.2}, "Sc 3d": {"electrons_per_atom": 1.9, "centre_eV": -0.84, "lower_mark_eV": -2.5, "upper_mark_eV": -0.1}, "Zn 3d": {"electrons_per_atom": 9.9, "centre_eV": -7.07, "lower_mark_eV": -7.1, "upper_mark_eV": -7.0}}, "states_at_the_fermi_level_per_eV_per_atom": 0.95, "mean_states_per_eV_per_atom_in_ranges_from_the_fermi_level": {"−1.5 to 0 eV": 1.02, "−0.3 to 0 eV": 1.14, "0 to 0.3 eV": 0.97, "0 to 1.5 eV": 0.97}, "shares_at_the_fermi_level_percent": {"Y 4d": 55, "Sc 3d": 27, "the rest": 17}, "states_at_the_fermi_level_per_eV_per_atom_of_its_element": {"Y 4d": 1.04, "Sc 3d": 1.04, "Zn 3d": 0.017}}, "ground_state": {"method": "r²SCAN", "program": "our DFT code", "energy_above_hull_meV_per_atom": 46, "magnetic_order": "none"}, "notes_on_the_results": {"notes": ["Within 1.5 eV of the Fermi level the density of states, per eV and atom and averaged over about 0.1 eV, is highest (1.81) at the upper end of that range. Within 1.5 eV of the Fermi level it is lowest (0.54) at the lower end of that range."]}, "run_times": {"this_property": ["Our DFT code, r²SCAN single point with density of states (4 atoms, 10×10×10 k-mesh, 19×19×19 k-mesh for the density of states): 38 s on 16 vCPUs (AMD EPYC)."]}}